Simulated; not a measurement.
{"material": "amorphous As₂₈Sb₂₀Se₅₂", "family": "chalcogenide glasses", "design": {"Ge": 0, "As": 28, "Sb": 20, "Si": 0, "Ga": 0, "chalcogens": {"Se": 100}}, "nominal_atomic_percent": {"As": 28, "Sb": 20, "Se": 52.0}, "method": "One small cell of this glass, which a learned potential quenched from the melt. r²SCAN-D3 in the DFT code relaxed the atoms without spin, in a cell whose volume the potential had set, and HSE06 was run on the result. A gap lies between a cell's highest filled and lowest empty levels at Γ. The gap without tail states leaves about four orbitals per hundred atoms out of each band. The formation energy is from the elements' crystals, with no correction. The quench is many orders of magnitude faster than any real melt's, and the glass has no hydrogen or pores, so a deposited film may be denser or lighter. This composition may crystallise or unmix when it is really melted. In tests r²SCAN-D3 lowered the potential's resting cells by 20 to 75 meV/atom, so the potential's structures are approximate. No glass with Sb and without Ge was compared with measurements. In such selenides this potential has given Sb four Se at 2.72 Å, where measured Ge–Ga–Sb–Se glasses have three at 2.58 Å, so this network may be its artefact.", "check_against_measurements": "None of these values has been checked against measurements.", "atoms_in_the_cell": {"As": 22, "Sb": 16, "Se": 41}, "shows_crystalline_order": false, "formation_energy_ev_per_atom": -0.073, "r2scan_gap_ev": 0.206, "r2scan_gap_without_tail_states_ev": 1.313, "hse06_gap_ev": 0.456, "hse06_gap_without_tail_states_ev": 1.717, "relaxation": {"converged": true, "steps": 12, "energy_change_ev": -1.202, "largest_force_left_ev_per_angstrom": 0.043}, "structure_from_the_learned_potential": {"cubic_cell_side_angstrom": 13.395, "positions_angstrom": {"As": [[2.78, 4.204, 13.37], [5.99, 7.348, 8.351], [0.329, 8.295, 6.293], [11.785, 5.847, 10.352], [1.011, 10.86, 13.16], [4.821, 1.744, 4.113], [4.662, 0.814, 9.301], [10.382, 2.525, 3.562], [6.874, 4.638, 5.629], [9.965, 8.191, 11.959], [6.388, 2.637, 7.063], [1.713, 10.295, 9.843], [9.239, 8.196, 2.049], [4.941, 5.798, 6.654], [4.537, 10.75, 2.169], [13.053, 5.071, 12.361], [2.529, 0.452, 10.643], [9.698, 5.73, 11.733], [3.684, 1.062, 1.916], [4.427, 3.823, 8.039], [11.68, 0.369, 3.317], [5.178, 3.68, 0.485]], "Sb": [[11.81, 11.884, 10.603], [7.517, 9.718, 3.567], [13.024, 8.067, 1.423], [2.249, 5.296, 4.8], [4.277, 7.367, 12.965], [11.576, 7.309, 4.888], [12.875, 2.534, 11.442], [12.685, 3.805, 6.191], [8.67, 0.433, 9.834], [8.807, 9.01, 9.629], [5.567, 10.82, 8.611], [9.147, 0.361, 0.475], [5.707, 4.755, 10.258], [11.204, 11.136, 6.651], [2.072, 13.115, 3.614], [8.033, 0.075, 5.223]], "Se": [[11.725, 0.36, 0.921], [11.226, 0.388, 8.949], [8.266, 6.625, 8.534], [8.27, 12.13, 7.464], [4.532, 12.915, 7.268], [8.372, 2.088, 2.337], [1.268, 5.145, 7.217], [6.378, 9.018, 10.669], [6.149, 9.068, 6.684], [11.784, 9.856, 8.93], [13.249, 4.756, 3.803], [5.287, 8.554, 2.882], [2.667, 1.729, 5.216], [3.066, 10.684, 11.86], [11.539, 3.649, 9.468], [9.875, 8.995, 5.954], [13.376, 8.806, 12.355], [1.312, 12.567, 8.999], [3.271, 9.435, 8.292], [3.464, 6.067, 10.868], [9.756, 1.961, 5.818], [9.195, 2.058, 11.937], [1.93, 2.657, 1.654], [3.986, 11.543, 4.383], [5.981, 12.828, 10.726], [5.266, 2.607, 11.736], [10.873, 5.586, 6.667], [7.924, 3.091, 8.814], [8.1, 8.65, 13.377], [2.061, 7.893, 4.686], [9.883, 12.173, 3.822], [6.304, 5.749, 0.061], [5.411, 4.067, 3.755], [0.059, 10.521, 5.442], [2.669, 6.192, 1.294], [11.008, 5.056, 0.26], [1.492, 9.887, 1.903], [6.788, 11.669, 2.007], [11.084, 9.743, 1.925], [1.662, 2.612, 10.034], [9.301, 11.574, 11.31]]}}, "structure_relaxed_by_dft": {"cubic_cell_side_angstrom": 13.395, "positions_angstrom": {"As": [[2.789, 4.143, 0.121], [5.856, 7.465, 8.225], [0.469, 8.281, 6.374], [11.94, 5.977, 10.076], [0.923, 10.639, 13.111], [4.877, 1.609, 4.312], [4.475, 0.919, 9.29], [10.159, 2.527, 3.539], [6.819, 4.71, 5.78], [9.895, 8.438, 11.81], [6.422, 2.682, 7.207], [1.777, 10.269, 10.036], [9.187, 8.293, 1.898], [4.793, 5.724, 6.747], [4.484, 10.775, 2.194], [13.227, 5.09, 12.054], [2.433, 0.548, 10.745], [9.942, 5.984, 11.587], [3.856, 1.002, 2.077], [4.414, 3.749, 8.247], [11.591, 0.496, 3.423], [5.16, 3.535, 0.56]], "Sb": [[11.821, 11.93, 10.59], [7.625, 9.988, 3.361], [13.052, 7.909, 1.43], [2.288, 5.322, 4.876], [4.409, 7.31, 13.141], [11.77, 7.352, 4.904], [12.649, 2.542, 11.221], [12.693, 3.817, 6.228], [8.651, 0.413, 9.828], [8.767, 9.002, 9.41], [5.538, 10.969, 8.395], [9.275, 0.157, 0.476], [5.694, 4.68, 10.459], [11.273, 11.034, 6.674], [2.115, 13.138, 3.756], [7.955, 13.325, 5.154]], "Se": [[11.806, 0.501, 1.06], [11.203, 0.444, 8.958], [8.054, 6.529, 8.473], [8.163, 12.142, 7.549], [4.22, 13.015, 7.286], [8.263, 1.871, 2.254], [1.224, 5.261, 7.255], [6.399, 9.4, 10.469], [6.137, 9.125, 6.525], [11.938, 9.855, 8.984], [13.316, 4.753, 3.834], [5.417, 8.616, 2.751], [2.695, 1.739, 5.404], [3.121, 10.723, 12.006], [11.486, 3.748, 9.226], [9.922, 8.932, 5.966], [0.191, 8.462, 12.323], [1.211, 12.536, 9.22], [3.246, 9.52, 8.391], [3.496, 6.019, 11.041], [9.407, 2.01, 5.763], [9.185, 1.919, 11.996], [2.005, 2.5, 1.779], [3.87, 11.357, 4.489], [5.911, 12.805, 10.513], [5.353, 2.463, 11.812], [10.786, 5.527, 6.49], [8.05, 2.931, 8.891], [7.965, 8.607, 13.22], [2.153, 7.925, 4.69], [9.978, 12.122, 3.868], [6.344, 5.604, 0.244], [5.609, 3.844, 3.844], [0.096, 10.507, 5.448], [2.756, 6.17, 1.445], [11.355, 5.566, 0.175], [1.42, 9.903, 1.933], [6.647, 11.827, 1.804], [11.095, 9.69, 1.663], [1.51, 2.607, 9.914], [9.235, 11.544, 11.153]]}}, "run_times": ["a learned potential's quench at 0.5 K/ps in LAMMPS, 4 melts to a run, 4 runs (400 atoms): 7,382 to 7,442 s each on 4 vCPUs (AMD EPYC).", "a learned potential's quench of 6 small cells in LAMMPS (79 atoms): 211 s on 4 vCPUs (AMD EPYC).", "r²SCAN-D3 relaxation, 6 runs (79 to 80 atoms): 166 to 687 s each on 16 vCPUs (AMD EPYC, Intel Xeon).", "r²SCAN-D3 single point, 6 runs (79 to 80 atoms): 14 to 32 s each on 16 vCPUs (AMD EPYC, Intel Xeon).", "HSE06 single point, 6 runs (79 to 80 atoms): 218 to 525 s each on 16 vCPUs (AMD EPYC, Intel Xeon)."]}